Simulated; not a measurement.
{"formula": "BiGaTeO6", "space_group": "P312", "property": "refractive index and optical absorption", "method": {"name": "r²SCAN by independent particles, moved to HSE06's gap, without excitons, local fields, phonons or spin–orbit coupling", "program": "dft", "known_error": "In our tests on 54 crystals with direct gaps over 1.2 eV, it missed the refractive index measured below the gap by 3% on average, while Abbe numbers were about a quarter too high, and absorption near the edge was often only half the measured."}, "notes": ["If p, d or f levels of Bi and Te form a band edge, spin–orbit coupling mixes them, which can shrink the spread between polarisations.", "The onsets share the error of HSE06's gap. In our tests on 56 compounds of Tl, Pb or Bi, HSE06 without spin–orbit coupling missed the measured gap by 0.5 eV on average, and was usually too wide.", "Coordinates of k are in the reciprocal axes of the conventional cell.", "The remaining notes are on the crystal's structure and ground state.", "With spin–orbit coupling a gap in r²SCAN is usually too narrow, so it needn't be nearer the real one than the gap without."], "caution": "Some of these results are doubtful; see the notes after them.", "structure": {"cell": {"a": 5.163, "c": 5.009}, "sites": [["Bi", "1a", 0, 0, 0], ["Ga", "1d", "1/3", "2/3", 0.5], ["Te", "1f", "2/3", "1/3", 0.5], ["O", "6l", 0.3741, 0.0074, 0.2854]], "relaxed_in": "r²SCAN", "starting_structure": "a calculated one from the Open Quantum Materials Database"}, "values": {"refractive_index_at_long_wavelengths": 2.1, "electronic_permittivity": 4.4, "refractive_index_at_589_nm": 2.16, "refractive_index_at_589_nm_by_polarisation": {"across c": 2.16, "along c": 2.17}, "birefringence_at_long_wavelengths": 0.006, "birefringence_at_589_nm": 0.01, "abbe_number": 23, "onset_of_direct_absorption_at_1_per_μm_eV": 3.78, "onset_above_band_gap_eV": 0.2, "onset_of_direct_absorption_at_10_per_μm_eV": 4.29, "direct_absorption_at_589_nm_per_μm": 0, "efficiency_of_an_ideal_solar_cell_0.5_μm_thick_by_direct_absorption_percent": 0.3}, "ground_state": {"method": "r²SCAN", "program": "dft", "energy_above_hull_meV_per_atom": 0, "magnetic_order": "none"}, "notes_on_the_results": {"notes": ["Every transition is moved up by 0.74 eV, which makes the least direct gap 3.75 eV, as in HSE06. The band gap in HSE06 is 3.59 eV, and without phonons nothing is absorbed between the two.", "The transition across r²SCAN's least direct gap, at a point near k = (0.34, 0.33, 0.21), is allowed: its Kane energy 2|p|²/m is 1.1 eV, as a mean over polarisations (1.7 across c and 0.00 along c).", "Some polarisation reaches 1 per μm at 3.76 eV, and at 3.98 eV all of them do, a spread of 0.22 eV. By axis, it is first reached at 3.76 eV across c and 3.98 eV along c.", "Up to 11 eV, the mean ε₂, smoothed, has peaks of 5.5 at 6.0 eV, 5.0 at 7.4 eV and 3.8 at 10.6 eV.", "Spin–orbit coupling, which is left out, narrows the least direct gap by 0.74 eV, and may move the onsets by as much. A solar cell's efficiency could be far from this one.", "The remaining notes are on the crystal's structure and ground state.", "Without spin–orbit coupling, a wide gap in r²SCAN of an oxide of Bi is typically within about 10% of the measured edge of absorption."]}, "run_times": {"this_property": ["HSE06 single point with band energies (9 atoms, 96 k-points, bands at 3 k-points): 49 s on 16 vCPUs (AMD EPYC).", "r²SCAN single point with independent-particle optics, 2 runs (9 atoms, 150 k-points): 20 s (1 k-point for the optics, 15 empty bands) and 84 s (27 empty bands) on 4 vCPUs (AMD EPYC).", "Together these used 20 vCPU-minutes."]}}